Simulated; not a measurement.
{"formula": "BaIn4Ga3", "space_group": "P4/mmm", "property": "electric field gradients and quadrupole couplings", "method": {"name": "r²SCAN", "program": "dft", "known_error": "In our tests on 74 crystals, 83 quadrupole couplings of various elements lay typically 10% from the measured ones, and within 25% four times in five, though small ones can be far off."}, "notes": ["The gradients are for atoms at rest. Vzz is the tensor's principal value of largest size. A coupling is the size of eQVzz/h, for the isotope's tabulated quadrupole moment Q (Stone, IAEA, INDC(NDS)-0833, 2021). A site's number counts its element's sites in the structure's order.", "Spin–orbit coupling is left out, which can move the gradients at and beside In. In our tests it moved some heavy elements' by next to nothing, and Bi's in Bi₂Se₃ by over half."], "caution": "Some of these results are doubtful; see the notes after them.", "structure": {"cell": {"a": 4.957, "c": 8.337}, "sites": [["Ba", "1a", 0, 0, 0], ["In", "4i", 0, 0.5, 0.3196], ["Ga", "1b", 0, 0, 0.5], ["Ga", "2h", 0.5, 0.5, 0.1518]], "relaxed_in": "r²SCAN", "starting_structure": "a calculated one from the Alexandria database"}, "values": {"sites": {"Ba": {"Vzz_1e21_V_per_m2": 1.07, "asymmetry": 0.0, "isotope": "137Ba", "quadrupole_coupling_size_MHz": 6.08, "highest_NQR_line_MHz": 3.04}, "In": {"Vzz_1e21_V_per_m2": -6.44, "asymmetry": 0.13, "isotope": "115In", "quadrupole_coupling_size_MHz": 120, "highest_NQR_line_MHz": 20.0}, "Ga1": {"Vzz_1e21_V_per_m2": -2.0, "asymmetry": 0.0, "Vzz_axis": "along c", "isotope": "69Ga", "quadrupole_coupling_size_MHz": 8.26, "highest_NQR_line_MHz": 4.13}, "Ga2": {"Vzz_1e21_V_per_m2": -2.4, "asymmetry": 0.0, "Vzz_axis": "along c (towards a neighbouring Ga)", "isotope": "69Ga", "quadrupole_coupling_size_MHz": 9.94, "highest_NQR_line_MHz": 4.97}}}, "ground_state": {"method": "r²SCAN", "program": "dft", "energy_above_hull_meV_per_atom": 4, "magnetic_order": "none"}, "notes_on_the_results": {"notes": ["By Löwdin's projections, Ga1's p orbital along the axis of Vzz holds 0.77 electrons, and the two across it 0.71 each on average; Ga2's p orbital along the axis of Vzz holds 0.75 electrons, and the two across it 0.73 each on average. These counts move charge from anions to cations, so they compare only between sites with like neighbours, and to about 0.03 electron. In our tests an imbalance of under 0.2 electron followed the gradient poorly.", "At Ba and In, a coarser mesh of k-points may change the gradient by up to a quarter, or by 0.04 × 10²¹ V/m² where it is small."]}, "run_times": {"this_property": ["r²SCAN single point with electric field gradients (8 atoms, 1,960 k-points): 15 s on 16 vCPUs (AMD EPYC).", "r²SCAN single point with electric field gradients (8 atoms, 968 k-points): 28 s on 4 vCPUs (AMD EPYC).", "r²SCAN single point (8 atoms, 392 k-points): 21 s on 4 vCPUs (AMD EPYC).", "Together these used 7.3 vCPU-minutes."]}}